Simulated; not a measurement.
{"formula": "Ni3Cu", "space_group": "R-3m", "property": "surface energy and work function", "of": {"face": "(1 0 -1 1)", "terminations": ["Cu, with Ni at 0.53 Å beneath it as cut", "Ni, with Ni at 0.54 Å and Ni at 1.07 Å beneath it as cut"]}, "method": {"name": "r²SCAN on a slab", "program": "dft", "known_error": "In our r²SCAN tests on four faces of Fe and Ni, work functions were 0.25 to 1.0 eV too low, and Fe's mean surface energy matched measurement; other magnets' are untested."}, "notes": ["The slab was started in the crystal's magnetic order, and no other was tried at the face.", "The surface stress is rough: in our test on one face of a metal, it went from 0.8 to 1.9 N/m with the mesh and the thickness.", "The moments are sizes, for each element's outermost atoms, however deep those lie. Each is within a sphere whose radius is about 0.4 of its atom's shortest bond, so a change in that bond at the face changes the value by that alone.", "The cut breaks 39.8 Ni–Ni (2.45 to 2.47 Å), 14.9 Ni–Cu (2.51 Å) and 9.9 Cu–Cu (2.47 Å) bonds per nm², for the two new faces together.", "The slab's two sides differ, so its energy and stress are their means, and any pair of numbers is in the order of the terminations.", "The slab is bare and stoichiometric. A learned potential (PET-OMat) chose its cut and starting positions, from which r²SCAN relaxed it, with its middle held. A reconstruction may have been missed, and no other thickness was tried.", "The remaining notes are on the crystal's structure and ground state.", "r²SCAN can give a metal moments that are too large, or that the real one lacks, and can choose the wrong order."], "caution": "The crystal's structure or ground state is in some doubt; see the notes after the results.", "values": {"mean_surface_energy_J_per_m2": 2.22, "work_function_eV": [4.69, 4.6], "mean_tensile_surface_stress_averaged_over_directions_N_per_m": 1.6, "outer_atoms_move_out_from_slab_middle_A": [{"Cu": -0.04}, {"Ni": -0.12}], "moment_within_spheres_of_topmost_atoms_μB": [{"Ni": 0.76}, {"Ni": 0.85}], "their_moment_within_spheres_in_the_crystal_μB": [{"Ni": 0.7}, {"Ni": 0.7}]}, "structure": {"cell": {"a": 2.472, "c": 24.301}, "sites": [["Ni", "3a", 0, 0, 0], ["Ni", "6c", 0, 0, 0.2516], ["Cu", "3b", 0, 0, 0.5]], "relaxed_in": "r²SCAN", "starting_structure": "a calculated one from the Alexandria database", "slab": {"atoms": 20, "thickness_A": 10.7, "surface_cell": {"a": 2.47, "b": 8.23, "gamma": 98.6}}}, "ground_state": {"method": "r²SCAN", "program": "dft", "energy_above_hull_meV_per_atom": 26, "magnetic_order": "ferromagnetic", "kind_of_order_is_decided_in_this_method": false}, "notes_on_the_results": {"notes": ["Another cut of this face gives 2.22 J/m².", "The remaining notes are on the crystal's structure and ground state.", "The magnetic order is undecided, since the lowest states are too close to rank with confidence."]}, "run_times": {"this_property": ["The learned potential PET-OMat, first guess at the structure, which DFT may not use (4 atoms): 8 s on 4 vCPUs (AMD EPYC).", "The learned potential PET-OMat, screening and relaxations of candidate slabs, 3 runs (at most 96 atoms): from 19 s (1 face) to 93 s (13 faces) on 16 vCPUs (AMD EPYC), summing to 2.2 min.", "r²SCAN relaxation in a fixed cell, 4 runs (spin-polarised, cell with vacuum, 4 steps): from 19 s (8 atoms, 225 k-points) to 2.0 min (40 atoms, 45 k-points) on 16 vCPUs (AMD EPYC), summing to 5.5 min.", "r²SCAN single point, 4 runs (spin-polarised): from 47 s (8 atoms, 484 k-points, cell with vacuum) to 2.3 min (4 atoms, 5,082 k-points) on 4 vCPUs (AMD EPYC), summing to 5.8 min.", "r²SCAN single point, 4 runs (spin-polarised): from 75 s (8 atoms, 2,728 k-points) to 3.5 min (40 atoms, 88 k-points, cell with vacuum) on 16 vCPUs (AMD EPYC), summing to 9.8 min.", "Together these used 5.1 vCPU-hours.", "These runs were for 4 cuts of its faces together."]}}